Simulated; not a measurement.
{"formula": "Sc4MnAg3", "space_group": "P4/mmm", "property": "altermagnetism and spin splitting", "method": {"name": "r²SCAN", "program": "dft", "known_error": "Its classing of a given order agreed with a second analysis for all 137 antiferromagnets in our tests, so it is as sure as the calculated order and structure."}, "notes": ["The remaining notes are on the crystal's structure and ground state.", "r²SCAN can give a metal moments that are too large, or that the real one lacks, and can choose the wrong order."], "structure": {"cell": {"a": 3.415, "c": 13.585}, "sites": [["Sc", "2g", 0, 0, 0.1209], ["Sc", "2g", 0, 0, 0.3744], ["Mn", "1c", 0.5, 0.5, 0], ["Ag", "1d", 0.5, 0.5, 0.5], ["Ag", "2h", 0.5, 0.5, 0.2468]], "relaxed_in": "r²SCAN", "starting_structure": "a calculated one from the Alexandria database"}, "values": {"is_altermagnet": false, "largest_spin_moment_within_a_sphere_μB": 3.93}, "ground_state": {"method": "r²SCAN", "program": "dft", "energy_above_hull_meV_per_atom": 21, "magnetic_order": "antiferromagnetic"}, "notes_on_the_results": {"notes": ["In the calculated order, spins are parallel out to 12.31 Å, and opposed in all of the Mn–Mn pairs at 13.59 Å and in none at 13.66 Å. The real crystal's pattern can be another.", "It isn't an altermagnet, since a translation takes one spin's atoms to the other's, which makes the two spins' bands the same at every k-point. None of the orders that were searched is one."]}}